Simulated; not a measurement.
{"formula": "Ta2MoS6", "space_group": "Cm", "property": "band gap", "method": {"name": "HSE06, without phonons or spin–orbit coupling", "program": "dft", "known_error": "In our tests HSE06 left no gap in two magnets that are measured to have one of about 1 eV or more."}, "notes": ["The calculation keeps the crystal's symmetry, so it could miss a gap that needs orbitals or charges to order, or atoms to pair.", "Spin–orbit coupling, which is left out, can open a gap in a partly filled 4d or 5d shell.", "An atomic sphere holds only a third to three quarters of a 4d or 5d ion's spin."], "caution": "The crystal's structure or ground state is in some doubt; see the notes after the results.", "structure": {"cell": {"a": 5.684, "b": 9.848, "c": 6.395, "beta": 107.27}, "sites": [["Ta", "4b", 0, 0.1666, 0], ["Mo", "2a", 0.5004, 0, -0.0001], ["S", "2a", 0.0867, 0, 0.7462], ["S", "2a", 0.2558, 0, 0.2531], ["S", "4b", 0.0797, 0.3354, 0.7461], ["S", "4b", 0.2492, 0.3354, 0.2532]], "relaxed_in": "r²SCAN+rVV10", "starting_structure": "a calculated one from the Materials Project"}, "values": {"band_gap_eV": 0.0, "sizes_of_the_largest_moments_within_atomic_spheres_μB": {"Mo": 0.55}}, "ground_state": {"method": "r²SCAN+rVV10", "program": "dft", "energy_above_hull_meV_per_atom": 15, "band_gap_eV": 0.0, "band_gap_with_spin_orbit_eV": 0.0, "magnetic_order": "antiferromagnetic"}, "notes_on_the_results": {"notes": ["The remaining notes are on the crystal's structure and ground state.", "Only some starts reach its moments, and DFT often gives such a metal moments that the real one lacks, so this one's may not be real."]}, "run_times": {"this_property": ["HSE06 single point with band energies, 2 runs (18 atoms, 60 k-points, bands at 10 k-points, spin-polarised): 95 s to 1.7 min each on 32 vCPUs (AMD EPYC).", "PBEsol+U single point, 3 runs (18 atoms, 12 k-points, spin-polarised): 13 to 23 s each on 4 vCPUs (AMD EPYC), summing to 53 s.", "PBEsol+U search for the lowest filling of the orbitals (18 atoms, 12 k-points, spin-polarised, light settings): 2.3 min on 4 vCPUs (AMD EPYC).", "Together these used 2.0 vCPU-hours."]}}